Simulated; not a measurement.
{"formula": "Rb2NaHoF6", "space_group": "Fm-3m", "property": "band gap", "method": {"name": "HSE06, without phonons or spin–orbit coupling", "program": "our DFT code"}, "notes": ["Real 4f levels can lie within the gap, and absorb light below it.", "The remaining notes are on the crystal's structure and ground state.", "Ho is calculated as trivalent, with its 4f electrons held in the core, so their moment and levels are left out. Its PAW file is pslibrary's, regenerated with an added f projector that was set by agreement with VASP."], "values": {"band_gap_eV": 8.85, "gap_type": "direct", "valence_top_at": "Γ", "conduction_bottom_at": "Γ", "least_direct_gap_eV": 8.85}, "structure": {"cell": {"a": 8.804}, "sites": [["Rb", "8c", 0.25, 0.25, 0.25], ["Na", "4a", 0, 0, 0], ["Ho", "4b", 0.5, 0.5, 0.5], ["F", "24e", 0.2562, 0, 0]], "relaxed_in": "r²SCAN", "starting_structure": "a calculated one from the Materials Project"}, "ground_state": {"method": "r²SCAN", "program": "our DFT code", "energy_above_hull_meV_per_atom": 0, "band_gap_eV": 7.59, "magnetic_order_without_4f_moments": "none"}, "notes_on_the_results": {"on_the_method": {"known_error": "In our tests on 19 halides to which it gave over 6 eV, HSE06 was 2 eV narrower than the measured gap on average."}}, "run_times": {"this_property": ["Our DFT code, HSE06 single point with band energies (10 atoms, 3×3×3 k-mesh, bands at 3 k-points): 28 s on 16 vCPUs (AMD EPYC)."]}}